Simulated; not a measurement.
{"formula": "Ni5Zn2Sn", "space_group": "I4/mmm", "property": "electric field gradients and quadrupole couplings", "method": {"name": "r²SCAN", "program": "our DFT code", "known_error": "In our tests on 74 crystals, 83 quadrupole couplings of various elements lay typically 10% from the measured ones, and within 25% four times in five, though small ones can be far off."}, "notes": ["The gradients are for atoms at rest. Vzz is the tensor's principal value of largest size. A coupling is the size of eQVzz/h, for the isotope's tabulated quadrupole moment Q (Stone, IAEA, INDC(NDS)-0833, 2021). A site's number counts its element's sites in the structure's order.", "Spin–orbit coupling is left out, which can move the gradients at and beside Sn. In our tests it moved some heavy elements' by next to nothing, and Bi's in Bi₂Se₃ by over half."], "caution": "Some of these results are doubtful; see the notes after them.", "structure": {"cell": {"a": 3.778, "c": 13.522}, "sites": [["Ni", "2a", 0, 0, 0], ["Ni", "8g", 0, 0.5, 0.1312], ["Zn", "4e", 0, 0, 0.2475], ["Sn", "2b", 0, 0, 0.5]], "relaxed_in": "r²SCAN", "starting_structure": "a calculated one from the Alexandria database"}, "values": {"sites": {"Ni1": {"Vzz_1e21_V_per_m2": -3.69, "asymmetry": 0.0, "isotope": "61Ni", "quadrupole_coupling_size_MHz": 14.5, "highest_NQR_line_MHz": 7.24}, "Ni2": {"Vzz_1e21_V_per_m2": -3.22, "asymmetry": 0.38, "isotope": "61Ni", "quadrupole_coupling_size_MHz": 12.6, "highest_NQR_line_MHz": 6.46}, "Zn": {"Vzz_1e21_V_per_m2": -0.71, "asymmetry": 0.0, "Vzz_axis": "along c", "isotope": "67Zn", "quadrupole_coupling_size_MHz": 2.11, "highest_NQR_line_MHz": 0.632}, "Sn": {"Vzz_1e21_V_per_m2": -0.34, "asymmetry": 0.0}}}, "ground_state": {"method": "r²SCAN", "program": "our DFT code", "energy_above_hull_meV_per_atom": 22, "magnetic_order": "none"}, "notes_on_the_results": {"notes": ["The gradient at Ni1 and Ni2 is less sure than the known error says. In our repeats of gradients over 0.3 × 10²¹ V/m² that passed our other checks, our DFT code's and VASP's sizes differed by over a quarter at 17 of 48 sites of Ni and 12 of 44 of Ir, against 4% of all others.", "At Ni1, Ni2 and Sn, a coarser mesh of k-points may change the gradient by up to a quarter, or by 0.04 × 10²¹ V/m² where it is small."]}, "run_times": {"this_property": ["Our DFT code, r²SCAN single point with electric field gradients (8 atoms, 4,096 k-points): 19 s on 16 vCPUs (AMD EPYC).", "Our DFT code, r²SCAN single point with electric field gradients (8 atoms, 1,944 k-points): 36 s on 4 vCPUs (AMD EPYC).", "Together these used 7.5 vCPU-minutes."]}}